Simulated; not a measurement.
{"formula": "Ba2GeSb2", "space_group": "P2_1/c", "property": "Mössbauer parameters", "of": {"nucleus": "121Sb"}, "method": {"name": "r²SCAN+rVV10", "program": "dft", "known_error": "In our tests its isomer shifts missed 16 measured ones by 0.5 mm/s on average, and its quadrupole couplings missed 83 measured ones of various elements, three of them Sb's, by 10% in the median."}, "notes": ["The parameters are for atoms at rest. Velocities are for the γ ray of 37.13 keV. The coupling is eQVzz, for the ground level's tabulated quadrupole moment Q of −543 mb (Stone, IAEA, INDC(NDS)-0833, 2021). A site's number counts its element's sites in the structure's order.", "The isomer shift is against InSb, from the density at the nucleus by a straight line that is fitted to the measured shifts of 16 sites. In our tests that line put InSb itself at +0.47 mm/s, and not at zero. How well it ranks similar crystals hasn't been tested.", "Spin–orbit coupling is left out, which can move the gradients at and beside Sb. In our tests it moved some heavy elements' by next to nothing, and Bi's in Bi₂Se₃ by over half."], "caution": "The crystal's structure or ground state is in some doubt; see the notes after the results.", "values": {"sites": {"Sb1": {"isomer_shift_mm_per_s": 0.44, "quadrupole_coupling_mm_per_s": -15.11, "Vzz_1e21_V_per_m2": 34.5, "asymmetry": 0.21, "Vzz_axis": "towards a neighbouring Ge"}, "Sb2": {"isomer_shift_mm_per_s": 0.36, "quadrupole_coupling_mm_per_s": -13.86, "Vzz_1e21_V_per_m2": 31.6, "asymmetry": 0.28, "Vzz_axis": "towards a neighbouring Ge"}}, "mean_isomer_shift_mm_per_s": 0.4}, "structure": {"cell": {"a": 9.227, "b": 10.134, "c": 8.077, "beta": 106.13}, "sites": [["Ba", "4e", 0.007, 0.1407, 0.2497], ["Ba", "4e", 0.4875, 0.1617, 0.1089], ["Ge", "4e", 0.3686, 0.5333, 0.9772], ["Sb", "4e", 0.2394, 0.0992, 0.6745], ["Sb", "4e", 0.2444, 0.6047, 0.6601]], "relaxed_in": "r²SCAN+rVV10", "starting_structure": "a guess, made by putting other elements into another crystal's structure, and relaxing or resizing it with learned potentials"}, "ground_state": {"method": "r²SCAN+rVV10", "program": "dft", "energy_above_hull_meV_per_atom": 0, "magnetic_order": "none"}, "notes_on_the_results": {"notes": ["By Löwdin's projections, Sb1's valence shell holds 1.54 s and 3.74 p electrons, of which the p orbital along the axis of Vzz holds 0.98 electrons, and the two across it 1.38 each on average; Sb2's valence shell holds 1.55 s and 3.72 p electrons, of which the p orbital along the axis of Vzz holds 0.98 electrons, and the two across it 1.37 each on average. These counts move charge from anions to cations, so they compare only between sites with like neighbours, and to about 0.03 electron. In our tests such counts followed large changes of a gradient, but not always those of about 10%. In a few test crystals an s electron was worth about −19 mm/s of shift, and a p electron +1.", "The remaining notes are on the crystal's structure and ground state.", "In r²SCAN+rVV10, a gap as narrow as this crystal's is often half the real one, or less."]}, "run_times": {"this_property": ["r²SCAN+rVV10 single point with electric field gradients (20 atoms, 60 k-points): 20 s on 16 vCPUs (AMD EPYC).", "r²SCAN+rVV10 single point (20 atoms, 60 k-points): 32 s on 16 vCPUs (AMD EPYC).", "Together these used 14 vCPU-minutes."]}}